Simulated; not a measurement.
{"formula": "Ba3Pd3Zn8", "space_group": "Immm", "property": "relaxed structure and formation energy", "method": {"name": "r²SCAN", "program": "dft", "known_error": "On alloys and other crystals with few anions or none in our tests, it missed measured formation enthalpies by 0.05 eV per atom and volumes by 1.5% on average. Its competing phases and elements may have used any of our builds. Put on one zero, their energies agreed within 0.13 meV per atom in nine of ten, but about one magnetic run in fifty ended in another state."}, "notes": ["The hull is built from a list of measured and predicted phases of these elements, in the same method. Most of those were relaxed by a learned potential and then loosely by DFT, which in a few left the potential's cell as it was.", "In our tests the cohesive energies of 22 transition metals missed by 0.4 eV per atom on average, and a compound carries its elements' errors in proportion.", "The states at the Fermi level are averaged over about 0.1 eV.", "A label such as Ba1 counts that element's sites, in the structure's order.", "The formation energy is relative to bcc Ba, fcc Pd (ferromagnetic in r²SCAN, unlike the real metal; the moments lower that metal by about 10 meV per Pd atom) and hcp Zn.", "Our list of phases has no other structure of this formula, so none was compared."], "values": {"formation_energy_eV_per_atom": -0.374, "energy_above_hull_meV_per_atom": 64, "cohesive_energy_eV_per_atom": 2.53, "band_gap_eV": 0.0, "states_at_fermi_level_per_eV_per_atom": 0.47, "unenhanced_sommerfeld_coefficient_mJ_per_K2_per_mol_of_atoms": 1.1, "density_g_per_cm3": 6.74, "volume_Å3_per_atom": 22.07, "magnetic_order": "none", "dimensions_of_bonding": 3, "is_polar": false, "nearest_neighbours_Å": {"Pd–Zn": 2.57, "Ba–Pd": 3.22, "Ba–Zn": 3.33}, "neighbours": {"Ba1": "12 Zn (4 at 3.41 and 8 at 3.91 Å), 4 Pd at 3.77 Å and 4 Ba (2 at 4.05 and 2 at 4.43 Å)", "Ba2": "4 Pd (2 at 3.22 and 2 at 3.36 Å), 10 Zn (2 at 3.33, 4 at 3.36 and 4 at 3.49 Å) and 1 Ba at 4.05 Å", "Pd1": "4 Zn at 2.69 Å, 4 Ba at 3.22 Å and 4 Pd at 3.28 Å", "Pd2": "6 Zn (2 at 2.57 and 4 at 2.60 Å), 2 Pd at 3.28 Å and 4 Ba (2 at 3.36 and 2 at 3.77 Å)", "Zn1": "3 Pd (2 at 2.60 and 1 at 2.69 Å), 4 Zn (1 at 2.62, 2 at 2.65 and 1 at 2.71 Å) and 3 Ba (2 at 3.36 and 1 at 3.41 Å)", "Zn2": "1 Pd at 2.57 Å, 5 Zn (1 at 2.62, 2 at 2.65 and 2 at 2.96 Å) and 5 Ba (1 at 3.33, 2 at 3.49 and 2 at 3.91 Å)"}, "lowest_mixture_of_other_formulas": [{"formula": "BaPdZn2", "space_group": "Cmcm", "share_of_atoms": 0.571, "formation_energy_eV_per_atom": -0.471, "structure_is_from": "OQMD"}, {"formula": "BaZn5", "space_group": "Cmcm", "share_of_atoms": 0.214, "formation_energy_eV_per_atom": -0.26, "structure_is_from": "the Materials Project"}, {"formula": "BaPd2Zn3", "space_group": "Cmcm", "share_of_atoms": 0.214, "formation_energy_eV_per_atom": -0.529, "structure_is_from": "OQMD"}], "energy_above_that_mixture_meV_per_atom": 64}, "structure": {"cell": {"a": 4.435, "b": 10.925, "c": 12.755}, "sites": [["Ba", "2a", 0, 0, 0], ["Ba", "4i", 0, 0, 0.3175], ["Pd", "2d", 0.5, 0, 0.5], ["Pd", "4h", 0, 0.2214, 0.5], ["Zn", "8l", 0, 0.287, 0.106], ["Zn", "8l", 0, 0.3044, 0.3112]], "relaxed_in": "r²SCAN", "before_relaxation": {"source": "a calculated one from the Alexandria database", "space_group": "Immm", "cell": {"a": 4.49, "b": 10.86, "c": 13.046}, "sites": [["Ba", "2a", 0, 0, 0], ["Ba", "4i", 0, 0, 0.3172], ["Pd", "2d", 0.5, 0, 0.5], ["Pd", "4h", 0, 0.2213, 0.5], ["Zn", "8l", 0, 0.2869, 0.1073], ["Zn", "8l", 0, 0.3107, 0.3138]]}}, "notes_on_the_results": {"notes": ["DFT reaches this structure both by itself and after a learned potential has taken the relaxation's first steps. No distortion of lower symmetry was looked for, except any that an order of spins or orbitals brings, so the crystal may be unstable against one.", "No lower state came from starting with parallel spins."]}, "run_times": {"relaxation_and_ground_state": ["The learned potential PET-MAD, first guess at the structure, which DFT may not use (14 atoms): 14 s on 4 vCPUs (AMD EPYC).", "r²SCAN single point, 3 runs (14 atoms): from 9 s (135 k-points, light settings) to 21 s (45 k-points, spin-polarised) on 4 vCPUs (AMD EPYC), summing to 44 s.", "r²SCAN single point, 3 runs (14 atoms): from 10 s (135 k-points, spin-polarised, light settings) to 13 s (288 k-points) on 16 vCPUs (AMD EPYC), summing to 34 s.", "r²SCAN relaxation, 4 runs (14 atoms): from 10 s (48 k-points, 5 steps) to 34 s (288 k-points, 4 steps) on 16 vCPUs, summing to 83 s.", "r²SCAN single point with band energies (14 atoms, 135 k-points, bands at 126 k-points): 14 s on 16 vCPUs (AMD EPYC).", "Together these used 39 vCPU-minutes."]}}